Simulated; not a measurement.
{"property": "core-level binding energies and their shifts (XPS)", "surface": "bare monoclinic HfO₂(-111)", "species": "H2O (water), after a reaction on the surface. It is split into OH (bonded to the surface's Hf) and H (bonded to the surface's O). Within the adsorbate 1 O–H bond opened.", "structure_from": "r²SCAN+rVV10 in our DFT code relaxed it, after a search with a learned potential. That search was for the whole adsorbate and met this product on the way, so other products may lie lower, and the barrier to it wasn't calculated. In that functional it lies at -1.67 eV from the clean slab and the free adsorbate.", "series": ["Core levels of the products of the adsorption of the hydrides of C, N, O and F on bare monoclinic HfO₂(-111), changing the element", "Core levels of the products of the adsorption of the hydrides of group 16 on bare monoclinic HfO₂(-111), changing the element", "Core levels of the products of the adsorption of water and the alcohols, ROH, on bare monoclinic HfO₂(-111), changing the group R", "Core levels of the products of the adsorption of OHx on bare monoclinic HfO₂(-111), changing the number of H", "Core levels of the products of the adsorption of oxidants on bare monoclinic HfO₂(-111), changing the oxidant", "Core levels of the products of the adsorption of H2O on bare oxides, changing the oxide", "Core levels of the products of the adsorption of H2O on bare HfO₂, changing its form and face", "Core levels of the products of the adsorption of H2O on monoclinic HfO₂(-111), changing how the surface is ended"], "slab": "The slab was cut from the bulk crystal, with 3 trilayers, of which the lowest is held. Its back is bare and relaxed. Here its cell has 73 O, 36 Hf and 2 H in all, on 1.31 nm², which makes 0.76 of the added species per nm².", "definition": "A binding energy is the energy that takes one electron out of that atom's core shell, with the other electrons relaxed and the nuclei held, as in the main line of an X-ray photoelectron spectrum (XPS). It counts from the clean face's vacuum level, with the substrate's own lines held where they are on the clean face, as spectra are aligned in practice. A measured spectrum counts from the sample's Fermi level, and so lies several eV lower, so it's the distances between the lines here, the substrate's included, that compare with one. A shift is this line less the other, so that a positive one is a higher binding energy. Its initial-state part is the change in the depth of the shell's Kohn–Sham level without a hole, and its final-state part is the rest, which is negative where the hole is better screened. Satellites, multiplets and vibrations are left out.", "method": "Plane-wave PAW DFT in VASP 6.6.1, in r²SCAN, HSE06 and PBEsol, all on that one structure, with a cutoff of 450 eV, real-space projectors, Gaussian smearing of 0.05 eV, the Γ point, and the Coulomb kernel cut off across the vacuum. The PAW files are O, Hf_sv_GW and H. Each energy is the difference of two self-consistent total energies, with and without the hole (ΔSCF). The hole is spherical and has no spin, and the rest of the core is frozen. The runs have no spin. The electron leaves the slab. Our own classical correction turns the thin slab, with a hole in every cell, into a thick solid with one hole. It treats the hole as a charge in a layered dielectric (after Komsa and Pasquarello, Phys. Rev. Lett. 110, 095505, 2013), whose permittivity is the slab's own answer to a field in r²SCAN. With a hole the bands' fillings are held, with few or no empty bands, so VASP's warnings of too few bands and of their order are expected. The energy is minimised until a step gains under 3 meV, or for at most 16 steps (twice, if those still gain over 30), in PBEsol from the ground state's orbitals, and then in each other functional from the last one's. That aims at the state which grows out of the ground state, though where the hole pulls an empty level down, electrons can drift into it. Charges are Bader's, from critic2, and count the hole's own. They're only a rough guide to a shift, since a hole makes its atom's basin swell, and the border between two atoms of one element moves easily. So a species' gain of Bader electrons overstates what the hole draws from the slab, most of all where its atom is bonded to the surface. A bond here is a distance within about 0.4 Å of the sum of two covalent radii.", "scale": "The calculation gives only differences, so each functional is made to match one measured line of each element, which no shift depends on: O 1s at 539.9 eV in H2O gas (as given by Ozaki et al., 2016); Hf 4f7/2 at 14.2 eV from the Fermi level in hafnium (as given by the X-Ray Data Booklet), with HSE06 made to match r²SCAN on HfCl4 gas instead. ", "known_errors": "Our lab check was on OH, water and small molecules on oxides, half of them on TiO₂. r²SCAN missed 14 measured shifts between two lines of one element in one sample by 0.30 eV on average, or 11% of their mean size (HSE06 by 0.31 eV and PBEsol by 0.29 eV), and by 1.1 at most, and had the right sign in 14 of the 14 of 0.2 eV or more. It missed 4 distances between lines of unlike elements by 0.34 eV on average, or 0.16% (HSE06 by 0.26 eV and PBEsol by 0.53 eV), and by 0.5 at most. That met our own marks. It had no case like this one, with such a species on this sort of substrate, so these values' errors may be larger. A transition metal's own line in a compound is less sure: r²SCAN missed 6 measured shifts of Ti, Cr, Fe and Co between gases by 0.45 eV on average, or 18% (HSE06 by 0.30 eV). The scale of Hf is set in a metallic crystal, and carries over to other materials less well. On such scales r²SCAN's binding energies of gases were off from measurements by -0.1 to +0.1 eV for Sn, -1.2 to -0.3 eV for Ti, -1.1 to -0.3 eV for Cr, +0.3 to +0.4 eV for Fe and +0.2 to +0.9 eV for Co (at most 0.3%), and no other element was tested. A distance between such a line and another element's has that error too, and shifts between like compounds should be surer. On the molecules by which we chose the PAW files, r²SCAN's shifts differed on average from those of all-electron PySCF, whose whole core relaxes, by 0.03 eV for O (2%; 8 molecules; 0.05 eV in the final-state part alone) and 0.04 eV for Hf (2%; 3 molecules; 0.25 eV in the final-state part alone). In tests on a few insulators and semiconductors, a line moved by 0.03 eV on average and 0.16 at most with the holes twice as far apart, at the same coverage (21 holes, in PBEsol); by 0.03 eV on average and 0.10 at most with a thicker slab (9 holes, in PBEsol); by 0.01 eV on average and 0.08 at most with a finer k-mesh (15 holes, in PBEsol); by 0.03 eV on average and 0.13 at most with a cutoff of 600 eV and exact projectors (9 holes, in r²SCAN). Between our thin slabs of one compound, the distance of the substrate's own lines from each other varies by up to about 0.4 eV (0.7 in SrTiO₃). No shift of a surface species from a free molecule was checked against measurements, and such a one also has the error of the face's vacuum level. The lines are for this coverage, and include the field of the species in the other cells. In three PBEsol tests outside metals, a quarter of the coverage moved a line by 0.14 to 0.37 eV, or 14 to 27% of the species' change to the vacuum level. A line also depends on its structure: bonds 0.02 Å shorter moved one molecule's Hf 4f by 0.22 eV.", "substrate": {"about": "Its own lines are of a hole on one atom near the clean slab's middle, which is only 4 Å under its outermost atoms, moved by their initial-state shifts to the mean of that element's atoms there.", "binding_energy_eV": {"Hf 4f7/2": {"r²SCAN": 21.57, "HSE06": 21.54, "PBEsol": 21.24}, "O 1s": {"r²SCAN": 535.48, "HSE06": 535.48, "PBEsol": 535.65}}, "standard_deviation_of_those_atoms'_levels_in_r²SCAN_eV": {"Hf": 0.1, "O": 0.33}, "electronic_permittivity_in_the_slab's_middle_in_r²SCAN": 4.5, "change_of_the_vacuum_level_from_the_clean_face's_in_r²SCAN_eV": -0.09}, "lines": [{"line": "O 1s", "atom": "O1", "which_is": "O in OH, bonded to H, and to Hf of the surface", "atoms_like_it_with_itself": 1, "bond_lengths_ang": {"H": [0.96], "surface Hf": [2.03]}, "hydrogen_bonds": ["accepted from O, 1.80 Å from the H"], "height_over_the_clean_face's_outermost_heavy_atom_ang": 0.7, "binding_energy_eV": {"r²SCAN": 536.11, "HSE06": 536.07, "PBEsol": 536.19}, "shifts": [{"from": "the substrate's own line", "eV": {"r²SCAN": 0.62, "HSE06": 0.58, "PBEsol": 0.54}, "initial-state_part_in_r²SCAN_eV": -0.55, "final-state_part_in_r²SCAN_eV": 1.17}, {"from": "free H2O's O bonded to 2 H", "eV": {"r²SCAN": -3.79, "HSE06": -3.83, "PBEsol": -3.71}, "initial-state_part_in_r²SCAN_eV": -0.6, "final-state_part_in_r²SCAN_eV": -3.19}], "in_r²SCAN": {"bader_charge_without_and_with_the_hole_e": [-1.28, -0.76], "species'_gain_of_bader_electrons_with_the_hole": 0.28, "correction_for_the_hole's_images_already_included_eV": 2.39}}, {"line": "Hf 4f7/2", "atom": "Hf2", "which_is": "surface Hf bonded to 6 O, and to O of the species", "atoms_like_it_with_itself": 1, "bond_lengths_ang": {"O": [2.09, 2.12, 2.15, 2.16, 2.19, 2.32], "species O": [2.03]}, "height_over_the_clean_face's_outermost_heavy_atom_ang": -1.2, "binding_energy_eV": {"r²SCAN": 21.4, "HSE06": 21.37, "PBEsol": 21.08}, "shifts": [{"from": "the substrate's own line", "eV": {"r²SCAN": -0.17, "HSE06": -0.17, "PBEsol": -0.16}, "initial-state_part_in_r²SCAN_eV": -0.35, "final-state_part_in_r²SCAN_eV": 0.18}], "in_r²SCAN": {"bader_charge_without_and_with_the_hole_e": [2.65, 2.79], "correction_for_the_hole's_images_already_included_eV": 2.18}}, {"line": "O 1s", "atom": "O3", "which_is": "surface O bonded to H and 2 Hf", "atoms_like_it_with_itself": 1, "bond_lengths_ang": {"H": [0.99], "Hf": [2.13, 2.18]}, "hydrogen_bonds": ["donated to O, 1.80 Å from the H"], "height_over_the_clean_face's_outermost_heavy_atom_ang": 0.1, "binding_energy_eV": {"r²SCAN": 536.47, "HSE06": 536.46, "PBEsol": 536.51}, "shifts": [{"from": "the substrate's own line", "eV": {"r²SCAN": 0.98, "HSE06": 0.98, "PBEsol": 0.86}, "initial-state_part_in_r²SCAN_eV": 0.04, "final-state_part_in_r²SCAN_eV": 0.94}], "in_r²SCAN": {"bader_charge_without_and_with_the_hole_e": [-1.36, -0.83], "correction_for_the_hole's_images_already_included_eV": 2.28}}], "agreement_of_the_functionals": {"shifts_whose_sign_they_agree_on": 4, "shifts_whose_sign_they_disagree_on": 0, "their_mean_span": "0.08 eV, or 6% of the shifts' mean size"}, "clean_face's_top_atoms'_binding_energies_in_r²SCAN_eV": ["O bonded to 2 Hf, 0.0 Å deep: 534.35", "Hf bonded to 6 O, 1.4 Å deep: 21.67", "O bonded to 3 Hf, 0.5 Å deep: 535.17", "Hf bonded to 7 O, 1.4 Å deep: 21.33", "O bonded to 4 Hf, 2.2 Å deep: 535.37", "O bonded to 3 Hf, 1.0 Å deep: 535.04", "O bonded to 3 Hf, 2.5 Å deep: 535.28"], "structure": {"about": "In Å, with z along the outward normal. The atoms with lines are numbered, and the rest of the species and the slab's nearest atoms follow.", "cell_ang": [[11.87, 0.0, 0.0], [-4.945, 11.033, 0.0], [0.0, 0.0, 21.0]], "atoms": ["O1 0.00 0.00 0.00", "Hf2 0.30 0.54 -1.93", "O3 -1.28 -2.36 -0.62", "H 0.77 -0.02 0.58", "H -0.78 -1.61 -0.21", "O -1.72 -0.02 -1.99", "O 0.73 -1.42 -2.62", "Hf -2.96 -1.59 -1.68", "O -0.85 2.36 -1.80", "O 1.50 2.12 -2.78", "Hf -0.19 -3.37 -2.22", "O 2.37 0.14 -1.34", "O -0.06 0.50 -4.22", "O -1.99 -2.55 -3.14", "O -1.43 -4.94 -1.71", "O -4.07 -3.48 -1.22", "O 1.58 -3.41 -1.14", "Hf -2.83 1.79 -1.90", "Hf 1.08 -1.29 -4.71", "Hf 3.39 2.06 -1.62", "Hf 0.39 4.01 -2.12", "Hf 2.81 -1.86 -1.86", "Hf 1.23 2.10 -4.94"]}, "run_times": ["the ground state of a slab in VASP, in PBEsol and then r²SCAN and then HSE06, with its answer to a field (111 atoms): 2,315 s on 16 vCPUs (AMD EPYC).", "a core hole of a slab in VASP, in PBEsol and then r²SCAN and then HSE06, 3 runs (111 atoms): 1,619 to 1,707 s each on 16 vCPUs (AMD EPYC, Intel Xeon)."]}